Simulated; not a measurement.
{"formula": "Y2TiNi3Ge4", "space_group": "P-4m2", "property": "electric field gradients and quadrupole couplings", "method": {"name": "r²SCAN", "program": "our DFT code", "known_error": "In our tests on 74 crystals, 83 quadrupole couplings of various elements lay typically 10% from the measured ones, and within 25% four times in five, though small ones can be far off."}, "notes": ["The gradients are for atoms at rest. Vzz is the tensor's principal value of largest size. A coupling is the size of eQVzz/h, for the isotope's tabulated quadrupole moment Q (Stone, IAEA, INDC(NDS)-0833, 2021). A site's number counts its element's sites in the structure's order."], "caution": "Some of these results are doubtful; see the notes after them.", "values": {"sites": {"Y": {"Vzz_1e21_V_per_m2": 2.37, "asymmetry": 0.79}, "Ti": {"Vzz_1e21_V_per_m2": -0.48, "asymmetry": 0.0, "Vzz_axis": "along c", "isotope": "49Ti", "quadrupole_coupling_size_MHz": 2.86, "highest_NQR_line_MHz": 0.613}, "Ni1": {"Vzz_1e21_V_per_m2": 3.01, "asymmetry": 0.0, "isotope": "61Ni", "quadrupole_coupling_size_MHz": 11.8, "highest_NQR_line_MHz": 5.89}, "Ni2": {"Vzz_1e21_V_per_m2": -2.7, "asymmetry": 0.15, "isotope": "61Ni", "quadrupole_coupling_size_MHz": 10.6, "highest_NQR_line_MHz": 5.3}, "Ge1": {"Vzz_1e21_V_per_m2": -9.05, "asymmetry": 0.0, "isotope": "73Ge", "quadrupole_coupling_size_MHz": 42.9, "highest_NQR_line_MHz": 7.15}, "Ge2": {"Vzz_1e21_V_per_m2": -9.75, "asymmetry": 0.0, "isotope": "73Ge", "quadrupole_coupling_size_MHz": 46.2, "highest_NQR_line_MHz": 7.7}, "Ge3": {"Vzz_1e21_V_per_m2": 7.65, "asymmetry": 0.83, "isotope": "73Ge", "quadrupole_coupling_size_MHz": 36.3, "highest_NQR_line_MHz": 5.69}}}, "structure": {"cell": {"a": 4.016, "c": 10.304}, "sites": [["Y", "2g", 0, 0.5, 0.2645], ["Ti", "1a", 0, 0, 0], ["Ni", "1b", 0.5, 0.5, 0], ["Ni", "2g", 0, 0.5, 0.6208], ["Ge", "1c", 0.5, 0.5, 0.5], ["Ge", "1d", 0, 0, 0.5], ["Ge", "2g", 0, 0.5, 0.8503]], "relaxed_in": "r²SCAN", "starting_structure": "a calculated one from the Alexandria database"}, "ground_state": {"method": "r²SCAN", "program": "our DFT code", "energy_above_hull_meV_per_atom": 61, "magnetic_order": "none"}, "notes_on_the_results": {"notes": ["The gradient at Ni1 and Ni2 is less sure than the known error says. In our repeats of gradients over 0.3 × 10²¹ V/m² that passed our other checks, our DFT code's and VASP's sizes differed by over a quarter at 17 of 48 sites of Ni and 12 of 44 of Ir, against 4% of all others.", "At Y, Ni1, Ni2, Ge1, Ge2 and Ge3, a coarser mesh of k-points may change the gradient by up to a quarter, or by 0.04 × 10²¹ V/m² where it is small.", "Where the asymmetry is near 1, Vzz's sign and axis say little."]}, "run_times": {"this_property": ["Our DFT code, r²SCAN single point with electric field gradients (10 atoms, 2,400 k-points): 30 s on 16 vCPUs (AMD EPYC).", "Our DFT code, r²SCAN single point with electric field gradients (10 atoms, 1,152 k-points): 73 s on 4 vCPUs (AMD EPYC).", "Together these used 13 vCPU-minutes."]}}